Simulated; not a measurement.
{"formula": "Mg6PdIn", "space_group": "P4/mmm", "property": "Bader charges", "method": {"name": "r²SCAN, with Bader's analysis of the density", "program": "our DFT code", "known_error": "In our tests on over 100 crystals, our DFT code's and VASP's mean charges of an element differed by 0.01 e in the median, and by about 0.3 e at most, in perchlorates, where our DFT code's match a calculation with all the electrons."}, "notes": ["Sites are numbered by element in the order of the structure's list, and are given only where an element's atoms differ by 0.05 e or more.", "A Bader charge is not an oxidation state: in a salt it's usually smaller, and in an alloy it also counts how the atoms share the space.", "Our own script averages the atoms' charges, and gives any maximum of the density on a bond between two like atoms of a non-metal or metalloid to those atoms.", "Electrons between the atoms, as in an electride, count as an atom's unless the density has a maximum there."], "values": {"mean_charges_e": {"Mg": 1.29, "Pd": -4.81, "In": -2.91}, "charges_of_unlike_sites_e": {"Mg1": 1.34, "Mg2": 1.15, "Mg3": 1.31}, "mean_basin_volumes_Å3": {"Mg": 8.9, "Pd": 57.5, "In": 49.8}}, "structure": {"cell": {"a": 4.34, "c": 8.518}, "sites": [["Mg", "1a", 0, 0, 0], ["Mg", "1b", 0, 0, 0.5], ["Mg", "4i", 0, 0.5, 0.2312], ["Pd", "1c", 0.5, 0.5, 0], ["In", "1d", 0.5, 0.5, 0.5]], "relaxed_in": "r²SCAN", "starting_structure": "a calculated one from the Alexandria database"}, "ground_state": {"method": "r²SCAN", "program": "our DFT code", "energy_above_hull_meV_per_atom": 45, "magnetic_order": "none"}, "run_times": {"this_property": ["Our DFT code, r²SCAN single point with Bader charges (8 atoms, 512 k-points): 29 s on 4 vCPUs (AMD EPYC)."]}}